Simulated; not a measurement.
{"formula": "Gd2OSe2", "space_group": "Pnma", "property": "infrared spectrum", "method": {"name": "r²SCAN, from the harmonic vibrations at Γ and the Born charges, with those charges from Berry phases, and with the electronic permittivity in PBEsol", "program": "dft", "known_error": "In our tests of r²SCAN on 200 measured infrared and Raman lines of 41 crystals, half of the frequencies were within 1.6% and nine in ten within 7%, soft ones worst, but no intensity was compared with a measurement; none of those tests was on a magnet."}, "notes": ["By symmetry, the optical modes are 10Ag + 5B1g + 10B2g + 5B3g, seen in Raman spectra alone; 9B1u + 4B2u + 9B3u, seen in infrared spectra alone; and 5Au, seen in neither.", "Only a few kinds of bond are examined in naming a mode's motion, so it may also stretch others.", "The lines are at their harmonic, transverse frequencies. Stability away from Γ wasn't calculated. Intensities are areas, averaged over directions and for a mole of the formula as it's written. A relative one has the largest as 100, and is null where symmetry forbids the line. Brackets give the direction of the field that is absorbed. Only the main shares of the kinetic energy are given.", "The remaining notes are on the crystal's structure and ground state.", "The gap in r²SCAN is typically 20 to 30% too narrow, by our tests.", "r²SCAN can choose the wrong magnetic order, or give one to a crystal that really has none."], "caution": "Some of these results are doubtful; see the notes after them.", "structure": {"cell": {"a": 16.209, "b": 3.962, "c": 7.074}, "sites": [["Gd", "4c", 0.0387, 0.25, 0.198], ["Gd", "4c", 0.1609, 0.25, 0.7593], ["O", "4c", 0.0304, 0.25, 0.8726], ["Se", "4c", 0.3196, 0.25, 0.5513], ["Se", "4c", 0.4012, 0.25, 0.0116]], "relaxed_in": "r²SCAN", "starting_structure": "a measured one from the Crystallography Open Database"}, "values": {"infrared_active_lines": 22, "strongest_line_cm-1": 318, "its_intensity_km_per_mol": 597, "total_intensity_km_per_mol": 2881, "highest_polar_longitudinal_frequency_cm-1": 481, "lines": [{"frequency_cm-1": 24, "symmetry": "Au", "relative_intensity": null, "raman_active": false, "kinetic_energy": "Gd 69%, Se 28%"}, {"frequency_cm-1": 30, "symmetry": "B3u (∥ a)", "relative_intensity": 0, "raman_active": false, "kinetic_energy": "Gd 63%, Se 34%"}, {"frequency_cm-1": 55, "symmetry": "Ag", "relative_intensity": null, "raman_active": true, "kinetic_energy": "Gd 62%, Se 37%"}, {"frequency_cm-1": 56, "symmetry": "B1u (∥ c)", "relative_intensity": 0, "raman_active": false, "kinetic_energy": "Gd 63%, Se 35%"}, {"frequency_cm-1": 56, "symmetry": "B3g", "relative_intensity": null, "raman_active": true, "kinetic_energy": "Gd 62%, Se 38%"}, {"frequency_cm-1": 59, "symmetry": "B1g", "relative_intensity": null, "raman_active": true, "kinetic_energy": "Gd 65%, Se 35%"}, {"frequency_cm-1": 62, "symmetry": "B2g", "relative_intensity": null, "raman_active": true, "kinetic_energy": "Gd 67%, Se 32%"}, {"frequency_cm-1": 78, "symmetry": "Ag", "relative_intensity": null, "raman_active": true, "kinetic_energy": "Gd 79%, Se 20%"}, {"frequency_cm-1": 80, "symmetry": "Au", "relative_intensity": null, "raman_active": false, "kinetic_energy": "Gd 87%"}, {"frequency_cm-1": 81, "symmetry": "B2u (∥ b)", "relative_intensity": 4, "raman_active": false, "kinetic_energy": "Gd 88%"}, {"frequency_cm-1": 86, "symmetry": "B2g", "relative_intensity": null, "raman_active": true, "kinetic_energy": "Gd 50%, Se 49%"}, {"frequency_cm-1": 92, "symmetry": "B1u (∥ c)", "relative_intensity": 6, "raman_active": false, "kinetic_energy": "Gd 59%, Se 39%"}, {"frequency_cm-1": 95, "symmetry": "B3g", "relative_intensity": null, "raman_active": true, "kinetic_energy": "Gd 98%"}, {"frequency_cm-1": 95, "symmetry": "B1g", "relative_intensity": null, "raman_active": true, "kinetic_energy": "Gd 98%"}, {"frequency_cm-1": 98, "symmetry": "B3u (∥ a)", "relative_intensity": 8, "raman_active": false, "kinetic_energy": "Gd 63%, Se 36%"}, {"frequency_cm-1": 108, "symmetry": "B2g", "relative_intensity": null, "raman_active": true, "kinetic_energy": "Gd 63%, Se 37%"}, {"frequency_cm-1": 112, "symmetry": "B3u (∥ a)", "relative_intensity": 12, "raman_active": false, "kinetic_energy": "Se 67%, Gd 33%"}, {"frequency_cm-1": 116, "symmetry": "B1u (∥ c)", "relative_intensity": 6, "raman_active": false, "kinetic_energy": "Se 57%, Gd 41%"}, {"frequency_cm-1": 117, "symmetry": "Ag", "relative_intensity": null, "raman_active": true, "kinetic_energy": "Gd 54%, Se 46%"}, {"frequency_cm-1": 120, "symmetry": "B3u (∥ a)", "relative_intensity": 12, "raman_active": false, "kinetic_energy": "Se 67%, Gd 33%"}, {"frequency_cm-1": 123, "symmetry": "Ag", "relative_intensity": null, "raman_active": true, "kinetic_energy": "Se 85%"}, {"frequency_cm-1": 125, "symmetry": "Au", "relative_intensity": null, "raman_active": false, "kinetic_energy": "Se 86%"}, {"frequency_cm-1": 127, "symmetry": "B1g", "relative_intensity": null, "raman_active": true, "kinetic_energy": "Se 84%, Gd 16%"}, {"frequency_cm-1": 127, "symmetry": "B2u (∥ b)", "relative_intensity": 22, "raman_active": false, "kinetic_energy": "Se 79%, Gd 21%"}, {"frequency_cm-1": 128, "symmetry": "B3g", "relative_intensity": null, "raman_active": true, "kinetic_energy": "Se 78%, Gd 22%"}, {"frequency_cm-1": 129, "symmetry": "Ag", "relative_intensity": null, "raman_active": true, "kinetic_energy": "Gd 53%, Se 47%"}, {"frequency_cm-1": 129, "symmetry": "B1u (∥ c)", "relative_intensity": 3, "raman_active": false, "kinetic_energy": "Se 56%, Gd 44%"}, {"frequency_cm-1": 130, "symmetry": "B2g", "relative_intensity": null, "raman_active": true, "kinetic_energy": "Gd 50%, Se 50%"}, {"frequency_cm-1": 143, "symmetry": "B2g", "relative_intensity": null, "raman_active": true, "kinetic_energy": "Se 63%, Gd 37%"}, {"frequency_cm-1": 144, "symmetry": "B1u (∥ c)", "relative_intensity": 9, "raman_active": false, "kinetic_energy": "Gd 73%, Se 26%"}, {"frequency_cm-1": 148, "symmetry": "B2u (∥ b)", "relative_intensity": 43, "raman_active": false, "kinetic_energy": "Se 77%, Gd 23%"}, {"frequency_cm-1": 149, "symmetry": "Au", "relative_intensity": null, "raman_active": false, "kinetic_energy": "Se 73%, Gd 27%"}, {"frequency_cm-1": 153, "symmetry": "B3g", "relative_intensity": null, "raman_active": true, "kinetic_energy": "Se 82%, Gd 18%"}, {"frequency_cm-1": 153, "symmetry": "B1g", "relative_intensity": null, "raman_active": true, "kinetic_energy": "Se 79%, Gd 21%"}, {"frequency_cm-1": 162, "symmetry": "B3u (∥ a)", "relative_intensity": 15, "raman_active": false, "kinetic_energy": "Gd 60%, Se 39%"}, {"frequency_cm-1": 166, "symmetry": "Ag", "relative_intensity": null, "raman_active": true, "kinetic_energy": "Gd 77%, Se 22%"}, {"frequency_cm-1": 171, "symmetry": "B2g", "relative_intensity": null, "raman_active": true, "kinetic_energy": "Se 59%, Gd 39%"}, {"frequency_cm-1": 172, "symmetry": "B3u (∥ a)", "relative_intensity": 1, "raman_active": false, "kinetic_energy": "Gd 72%, Se 28%"}, {"frequency_cm-1": 174, "symmetry": "Ag", "relative_intensity": null, "raman_active": true, "kinetic_energy": "Se 74%, Gd 25%"}, {"frequency_cm-1": 175, "symmetry": "B1u (∥ c)", "relative_intensity": 31, "raman_active": false, "kinetic_energy": "Se 60%, Gd 39%"}, {"frequency_cm-1": 180, "symmetry": "B1u (∥ c)", "relative_intensity": 13, "raman_active": false, "kinetic_energy": "Se 91%"}, {"frequency_cm-1": 182, "symmetry": "B3u (∥ a)", "relative_intensity": 0, "raman_active": false, "kinetic_energy": "Se 92%"}, {"frequency_cm-1": 185, "symmetry": "Ag", "relative_intensity": null, "raman_active": true, "kinetic_energy": "Se 66%, Gd 32%"}, {"frequency_cm-1": 191, "symmetry": "B2g", "relative_intensity": null, "raman_active": true, "kinetic_energy": "Gd 52%, Se 47%"}, {"frequency_cm-1": 196, "symmetry": "B2g", "relative_intensity": null, "raman_active": true, "kinetic_energy": "Se 62%, Gd 38%"}, {"frequency_cm-1": 318, "symmetry": "B2u (∥ b)", "relative_intensity": 100, "raman_active": false, "kinetic_energy": "O 96%", "motion": "stretches Gd–O"}, {"frequency_cm-1": 319, "symmetry": "Au", "relative_intensity": null, "raman_active": false, "kinetic_energy": "O 96%", "motion": "stretches Gd–O"}, {"frequency_cm-1": 371, "symmetry": "B2g", "relative_intensity": null, "raman_active": true, "kinetic_energy": "O 98%", "motion": "stretches Gd–O"}, {"frequency_cm-1": 371, "symmetry": "Ag", "relative_intensity": null, "raman_active": true, "kinetic_energy": "O 98%", "motion": "stretches Gd–O"}, {"frequency_cm-1": 378, "symmetry": "B3u (∥ a)", "relative_intensity": 22, "raman_active": false, "kinetic_energy": "O 94%", "motion": "stretches Gd–O"}, {"frequency_cm-1": 384, "symmetry": "B1u (∥ c)", "relative_intensity": 92, "raman_active": false, "kinetic_energy": "O 93%", "motion": "stretches Gd–O"}, {"frequency_cm-1": 395, "symmetry": "B3g", "relative_intensity": null, "raman_active": true, "kinetic_energy": "O 100%", "motion": "stretches Gd–O"}, {"frequency_cm-1": 395, "symmetry": "B1g", "relative_intensity": null, "raman_active": true, "kinetic_energy": "O 100%", "motion": "stretches Gd–O"}, {"frequency_cm-1": 430, "symmetry": "B3u (∥ a)", "relative_intensity": 80, "raman_active": false, "kinetic_energy": "O 94%", "motion": "stretches Gd–O"}, {"frequency_cm-1": 455, "symmetry": "Ag", "relative_intensity": null, "raman_active": true, "kinetic_energy": "O 98%", "motion": "stretches Gd–O"}, {"frequency_cm-1": 459, "symmetry": "B2g", "relative_intensity": null, "raman_active": true, "kinetic_energy": "O 97%", "motion": "stretches Gd–O"}, {"frequency_cm-1": 481, "symmetry": "B1u (∥ c)", "relative_intensity": 1, "raman_active": false, "kinetic_energy": "O 94%", "motion": "stretches Gd–O"}]}, "ground_state": {"method": "r²SCAN", "program": "dft", "energy_above_hull_meV_per_atom": 0, "magnetic_order": "antiferromagnetic"}, "notes_on_the_results": {"notes": ["Those differ slightly, which adds to the error of any difference between the runs, and can by itself fail a check.", "HSE06 gave no electronic permittivity. The response to a field didn't converge with the k-points of our usual mesh, and no finer one was run. So PBEsol stood in for HSE06. In our tests PBEsol+U's value was 8 to 34% above HSE06's in seven magnets, and 81% in one with a narrow gap, so it doesn't compare well with another crystal's in HSE06.", "The second strongest line, at 384 cm⁻¹, is 92% as strong as the strongest, so a small error could make them change places.", "The Born charges, as means over directions and each element's atoms, are 4.08 for Gd, −3.11 for O and −2.53 for Se. A line's dipole needn't follow from the mean Born charges, since their principal values run from −2.91 to −1.69 for Se.", "The remaining notes are on the crystal's structure and ground state.", "An estimate puts this formula's other structure higher. It rests on a stored DFT result in the DFT code's r²SCAN+rVV10, shifted by a fit to the scale of the DFT code's r²SCAN. Only the shift depends on a structure that a learned potential relaxed."]}, "run_times": {"this_property": ["r²SCAN finite-difference Γ-point phonons with their ground state (20 atoms, 36 k-points, spin-polarised): 13 min on 16 vCPUs (AMD EPYC).", "r²SCAN single point with Berry-phase polarisation, 21 runs (20 atoms, 64 k-points, spin-polarised): 35 to 72 s each on 16 vCPUs (AMD EPYC), summing to 20 min.", "HSE06 single point (20 atoms, 12 k-points, spin-polarised): 65 s on 16 vCPUs (AMD EPYC).", "HSE06 DFPT permittivity and Born charges with their ground state (20 atoms, 12 k-points, spin-polarised): 42 min on 32 vCPUs (AMD EPYC).", "PBEsol single point (20 atoms, 24 k-points, spin-polarised): 32 s on 4 vCPUs (AMD EPYC).", "PBEsol single point (20 atoms, 100 k-points, spin-polarised): 24 s on 16 vCPUs (AMD EPYC).", "PBEsol single point with band energies, 2 runs (20 atoms, 100 k-points, spin-polarised): 26 s (bands at 12 k-points) and 43 s (bands at 51 k-points) on 16 vCPUs (AMD EPYC).", "PBEsol DFPT permittivity and Born charges with their ground state (20 atoms, 12 k-points, spin-polarised): 3.2 min on 16 vCPUs (AMD EPYC).", "PBEsol DFPT permittivity and Born charges with their ground state (20 atoms, 48 k-points, further k-points of its own for the field's response, spin-polarised): 7.7 min on 16 vCPUs (AMD EPYC).", "Together these used 35 vCPU-hours."]}}